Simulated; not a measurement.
{"formula": "Sr3Ag4Si4", "space_group": "Immm", "property": "plasma frequency and Fermi velocity", "method": {"name": "r²SCAN", "program": "The DFT code and BoltzTraP2 26.3.1", "known_error": "In our tests on 28 metals, its plasma frequencies missed the measured ones by 13% in the median and were mostly too high, most of all in the magnets Fe and FeSn, at 1.7 and 2.6 times the measured."}, "notes": ["BoltzTraP2 interpolated the bands from 1013 irreducible k-points. The sums over the Fermi surface are at 300 K, without spin–orbit coupling. The plasma frequency is Drude's, unscreened. All electrons are taken to have one mean free path λ, which isn't calculated. Correlations that make electrons heavier are left out."], "structure": {"cell": {"a": 4.422, "b": 4.456, "c": 25.45}, "sites": [["Sr", "2a", 0, 0, 0], ["Sr", "4j", 0.5, 0, 0.1489], ["Ag", "4i", 0, 0, 0.2499], ["Ag", "4j", 0.5, 0, 0.4037], ["Si", "4i", 0, 0, 0.4541], ["Si", "4j", 0.5, 0, 0.3041]], "relaxed_in": "r²SCAN", "starting_structure": "a calculated one from the Alexandria database"}, "values": {"plasma_frequency_eV": 4.05, "rms_fermi_velocity_1e5_m_per_s": 5.91, "resistivity_times_mean_free_path_1e-16_ohm_m2": 18.5, "lowest_plasma_frequency_eV": 3.8, "highest_plasma_frequency_eV": 4.36, "resistivity_times_mean_free_path_along_best_axis_1e-16_ohm_m2": 16.5, "resistivity_times_mean_free_path_along_worst_axis_1e-16_ohm_m2": 23.5}, "ground_state": {"method": "r²SCAN", "program": "dft", "energy_above_hull_meV_per_atom": 82, "magnetic_order": "none"}, "notes_on_the_results": {"notes": ["The plasma frequency is 4.36 eV along a, 3.95 along b and 3.80 along c, with a root mean square of 4.05. On their own k-mesh, these sums have 0.41 states per eV and atom at the Fermi level.", "The resistivity times λ is 16.5 × 10⁻¹⁶ Ω m² along a, 17.0 along b and 23.5 along c, with a harmonic mean of 18.5."]}, "run_times": {"this_property": ["r²SCAN single point with band energies, 7 runs (11 atoms, 200 k-points): from 12 s (bands at 67 k-points) to 33 s (bands at 1,013 k-points) on 16 vCPUs (AMD EPYC), summing to 2.2 min.", "BoltzTraP2, band interpolation and Boltzmann transport, 4 runs (11 atoms, 6 bands): from 3 s (67 irreducible k-points) to 8 s (1,013 irreducible k-points) on 4 vCPUs (AMD EPYC), summing to 19 s.", "Together these used 36 vCPU-minutes."]}}